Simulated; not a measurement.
{"formula": "Ag2V3TeS6", "space_group": "Amm2", "property": "orbital make-up of the electronic states", "method": {"name": "r²SCAN, with Löwdin's projections of the states", "program": "our DFT code", "known_error": "In our tests on 61 crystals, our DFT code and VASP agreed within 0.05 eV on a centre and 1 point on a share nine times in ten, but another choice of orbitals often changes a share by 10 to 60% of itself, and typically moves a centre by 0.1 eV, or by 0.3 for an early metal's d and 0.7 for a metal's p."}, "notes": ["Our DFT code projects the states on free atoms' orbitals, made orthogonal by Löwdin's method, and our own script averages over energy, so counts and shares are approximate.", "A shell's centre is the mean energy of the middle 80% of its filled states, over all its element's atoms, and its marks are the means around their 10% and 90% points. Its count includes its share of the bonds, so a formally empty shell has one too.", "Energies are from the Fermi level, and states are counted down to −12 eV, or −17 for V 3d, Te 5s, Te 5p and S 3p. A shell may have gaps between its marks, so its centre is a mean and needn't be a level. Weight in a distant band can pull a mark far out, and the centre too.", "Densities of states are of both spins, and are converged to about 5%, except beside narrow peaks and in dips. Those at the Fermi level are averaged over about 0.1 eV, so beside a steep edge they take in its tail.", "The rest of the states lies in shells that aren't named, such as most elements' outer s, or in no orbital, as between the atoms. Most metals' empty p shells aren't projected on, so their neighbours' counts and shares take in part of that weight.", "These states are calculated without spin–orbit coupling, which would split Te 5p.", "The remaining notes are on the crystal's structure and ground state.", "Without a U, r²SCAN can turn an insulating sulfide or selenide with moments into a metal, as r²SCAN did GaV₄S₈ in our tests, though most such metals had no gap in HSE06 either."], "caution": "The crystal's structure or ground state is in some doubt; see the notes after the results.", "values": {"filled_shells": {"Ag 4d": {"electrons_per_atom": 9.8, "centre_eV": -3.99, "lower_mark_eV": -5.0, "upper_mark_eV": -2.7}, "V 3d": {"electrons_per_atom": 3.9, "centre_eV": -2.4, "lower_mark_eV": -6.9, "upper_mark_eV": -0.3}, "Te 5s": {"electrons_per_atom": 1.9, "centre_eV": -11.05, "lower_mark_eV": -13.6, "upper_mark_eV": -5.8}, "Te 5p": {"electrons_per_atom": 4.2, "centre_eV": -2.9, "lower_mark_eV": -6.3, "upper_mark_eV": -0.8}, "S 3p": {"electrons_per_atom": 4.5, "centre_eV": -4.0, "lower_mark_eV": -6.3, "upper_mark_eV": -1.9}}, "states_at_the_fermi_level_per_eV_per_atom": 0.36, "mean_states_per_eV_per_atom_in_ranges_from_the_fermi_level": {"−1.5 to 0 eV": 0.46, "−0.3 to 0 eV": 0.42, "0 to 0.3 eV": 0.28, "0 to 1.5 eV": 0.27}, "shares_at_the_fermi_level_percent": {"V 3d": 76, "S 3p": 12, "Te 5p": 4, "Ag 4d": 1, "Te 5s": 1, "the rest": 6}, "states_at_the_fermi_level_per_eV_per_atom_of_its_element": {"Ag 4d": 0.031, "V 3d": 1.09, "Te 5s": 0.033, "Te 5p": 0.17, "S 3p": 0.085}}, "structure": {"cell": {"a": 8.027, "b": 9.622, "c": 5.583}, "sites": [["Ag", "4d", 0, 0.1693, 0], ["V", "2b", 0.5, 0, 0.1785], ["V", "4e", 0.5, 0.1698, 0.6939], ["Te", "2a", 0, 0, 0.5242], ["S", "4c", 0.3281, 0, 0.5224], ["S", "8f", 0.3174, 0.1676, 0.0219]], "relaxed_in": "r²SCAN", "starting_structure": "a measured one from the Crystallography Open Database"}, "ground_state": {"method": "r²SCAN", "program": "our DFT code", "energy_above_hull_meV_per_atom": 0, "magnetic_order": "antiferromagnetic"}, "notes_on_the_results": {"notes": ["Within 1.5 eV of the Fermi level the density of states, per eV and atom and averaged over about 0.1 eV, is highest (0.78) at −0.50 eV. It stays above half of that from −0.97 to −0.03 eV. Unaveraged, it is under 0.002, as in a gap or a very light band, from about +0.33 to +0.83 eV.", "The remaining notes are on the crystal's structure and ground state.", "The crystal's relaxation began in space group P-62m with 12 atoms in the primitive cell, and didn't keep that symmetry.", "DFT often gives a metal weak moments that the real one lacks, so this one's may not be real.", "The ground state's Fermi level lies about 0.3 eV below a gap of about 0.6 eV, with 2 holes between them for every 24 atoms."]}, "run_times": {"this_property": ["Our DFT code, r²SCAN single point with density of states (24 atoms, 140 k-points, 672-point k-mesh for the density of states, spin-polarised): 5.9 min on 16 vCPUs (AMD EPYC)."]}}